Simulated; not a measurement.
{"formula": "CrAuSn4", "space_group": "P4/mcc", "property": "magnetic ground state among collinear orders", "method": {"name": "r²SCAN", "program": "dft", "known_error": "On metals of V to Ni other than oxides and halides in our tests, it told rightly whether a magnet has a net moment or is an antiferromagnet in 82 of 96, made strong magnets' net moments 14% too large on average, and gave moments to 13 of 22 that have no magnetic order. Its competing phases and elements may have used any of our builds. Put on one zero, their energies agreed within 0.13 meV per atom in nine of ten, but about one magnetic run in fifty ended in another state."}, "notes": ["The moments are spins alone, and a site's is that within a sphere whose radius is about 0.4 of its atom's shortest bond.", "The values with spin–orbit coupling rest on a further run, with no atom moved and the spins started along c. All the others leave it out.", "r²SCAN puts the magnetic metals Cr, Fe and Co too low in energy beside many of their compounds, so one that has been made can seem unstable, most of all where that element is among its competing phases. r²SCAN puts grey tin, the reference for Sn, about 0.1 eV per atom too far below white tin, the metal (against the real difference in Mehl et al., arXiv:2010.07168). So a metal's formation energy can be about 0.1 eV too high for each Sn atom, as our fit to measured intermetallics also finds, with a wide scatter. That changes its energy above the hull only where elemental Sn is a competing phase.", "Plain r²SCAN's moments in the antiferromagnetic metals that we tested were about right where the measured ones are large, but 1 to 2 μB too high where those are about 2 μB or less. Plain r²SCAN also gives moments, small or large, to many metals that have no magnetic order."], "caution": "Some of these results are doubtful; see the notes after them.", "structure": {"cell": {"a": 6.874, "c": 5.74}, "sites": [["Cr", "2a", 0, 0, 0.25], ["Au", "2d", 0.5, 0.5, 0], ["Sn", "8m", 0.1358, 0.3286, 0]], "relaxed_in": "r²SCAN", "starting_structure": "a calculated one from the Alexandria database"}, "values": {"magnetic_order": "antiferromagnetic", "kind_of_order_is_decided_in_this_method": true, "net_moment_μB_per_formula_unit": 0.0, "site_moments_μB": {"Cr": [3.08, -3.08]}, "with_spin_orbit": {"sizes_of_spin_moments_μB": {"Cr": 3.1}}, "without_it_on_the_same_k_points": {"sizes_of_spin_moments_μB": {"Cr": 3.1}}, "list_of_orders": [{"order": "the ground state's order (spins opposed in all of the Cr–Cr pairs at 2.92 Å and none at 6.80 Å)", "energy_meV_per_magnetic_atom": -127}, {"order": "spins opposed in all of the Cr–Cr pairs at 2.92 Å and half at 6.80 Å", "energy_meV_per_magnetic_atom": -91}, {"order": "spins opposed in half of the Cr–Cr pairs at 2.92 Å and none at 6.80 Å", "energy_meV_per_magnetic_atom": -83}, {"order": "spins opposed in half of the Cr–Cr pairs at 2.92 Å and half at 6.80 Å", "energy_meV_per_magnetic_atom": -78}, {"order": "parallel spins", "energy_meV_per_magnetic_atom": 0}]}, "ground_state": {"method": "r²SCAN", "program": "dft", "energy_above_hull_meV_per_atom": 89}, "notes_on_the_results": {"notes": ["By their coarse meshes of k-points, the list's energies can be several meV off.", "Spins are opposed in all of the Cr–Cr pairs at 2.87 Å. The spins form alternating (001) layers, 2.9 Å apart.", "This is the lowest state found from ten collinear starts. The list's distances and energies, per Cr, are from rougher runs with fewer k-points, on the structure relaxed from parallel spins. With the two compared states relaxed and with the full k-points, this state lies 167 meV per Cr below parallel spins. The list leaves out further states, from −72 up."]}}